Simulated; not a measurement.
{"formula": "NiP4", "space_group": "P2_1/c", "property": "electric field gradients and quadrupole couplings", "method": {"name": "r²SCAN", "program": "our DFT code", "known_error": "In our tests on 74 crystals, 83 quadrupole couplings of various elements lay typically 10% from the measured ones, and within 25% four times in five, though small ones can be far off."}, "notes": ["The gradients are for atoms at rest. Vzz is the tensor's principal value of largest size. A coupling is the size of eQVzz/h, for the isotope's tabulated quadrupole moment Q (Stone, IAEA, INDC(NDS)-0833, 2021). A site's number counts its element's sites in the structure's order.", "The gradient at Ni is less sure than the known error says. In our repeats of gradients over 0.3 × 10²¹ V/m² that passed our other checks, our DFT code's and VASP's sizes differed by over a quarter at 17 of 48 sites of Ni and 12 of 44 of Ir, against 4% of all others."], "caution": "Some of these results are doubtful; see the notes after them.", "values": {"sites": {"Ni": {"Vzz_1e21_V_per_m2": -3.15, "asymmetry": 0.22, "Vzz_axis": "at 76° to its shortest bond (to P)", "isotope": "61Ni", "quadrupole_coupling_size_MHz": 12.3, "highest_NQR_line_MHz": 6.21}, "P1": {"Vzz_1e21_V_per_m2": -5.98, "asymmetry": 0.76}, "P2": {"Vzz_1e21_V_per_m2": -4.36, "asymmetry": 0.13}}}, "structure": {"cell": {"a": 4.788, "b": 4.749, "c": 6.731, "beta": 99.81}, "sites": [["Ni", "2a", 0, 0, 0], ["P", "4e", 0.214, 0.1901, 0.7505], ["P", "4e", 0.3802, 0.6523, 0.0807]], "relaxed_in": "r²SCAN", "starting_structure": "a calculated one from the Alexandria database"}, "ground_state": {"method": "r²SCAN", "program": "our DFT code", "energy_above_hull_meV_per_atom": 42, "magnetic_order": "none"}, "notes_on_the_results": {"notes": ["By Löwdin's projections, Ni's d orbitals hold 8.80 electrons, and dxy + dx²−y² − (dxz + dyz)/2 − dz² is −0.18, with z along the axis of Vzz. These counts move charge from anions to cations, so they compare only between sites with like neighbours, and to about 0.03 electron. A positive imbalance makes Vzz more positive, but uneven p orbitals, which aren't counted, often outweigh it.", "At P1 and P2, a coarser mesh of k-points may change the gradient by up to a quarter, or by 0.04 × 10²¹ V/m² where it is small.", "The remaining notes are on the crystal's structure and ground state.", "Learned potentials relaxed some other structures of this formula and put them higher, and DFT didn't calculate them, so one may still be lower."]}, "run_times": {"this_property": ["Our DFT code, r²SCAN single point with electric field gradients, 2 runs (10 atoms): 16 s (1,232 k-points) and 22 s (2,592 k-points) on 16 vCPUs (AMD EPYC).", "Our DFT code, r²SCAN single point (10 atoms, 616 k-points): 15 s on 16 vCPUs (AMD EPYC).", "Together these used 14 vCPU-minutes."]}}